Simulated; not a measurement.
{"reaction": "[Ti(H₂O)₆]³⁺ + C₅H₇O₂⁻ ⇌ [Ti(C₅H₇O₂)(H₂O)₄]²⁺ + 2 H₂O", "what": "Binding of C₅H₇O₂⁻, to give Ti(III) with 1 × acetylacetonate, at a net charge of +2", "ligand": {"name": "acetylacetonate", "as_a_neutral_molecule": "C₅H₈O₂", "SMILES_without_its_movable_protons,_and_with_its_donors_numbered": "CC(=[O:1])[CH-:3]C(C)=[O:2]"}, "about": "An equilibrium in water at 25 °C and infinite dilution, of the sort that decides what wet etches, cleans and polishes dissolve and keep in solution. A complex here has one central atom, and is given in its lowest form found, with whatever number of bound waters that has. Ions and ligands are crossed to fill series, so many of these species would really precipitate, polymerise or react further, or form too slowly to be seen, and none of that is considered.", "series": ["Binding of C₅H₇O₂⁻, to give M(III) with 1 × acetylacetonate, at a net charge of +2", "Binding of L, with a charge of −1, to give Ti(III) with 1 × L, at a net charge of +2", "Binding of C₅H₇O₂⁻, to give Ti(III) with n × acetylacetonate, at a net charge of +3 − n"], "method": {"solvent": "There are two models of the water, both inside a continuum. The fuller one gives each solute 12 explicit outer waters, beyond any that are bound to its centre. The other has no outer waters. The continuum has no hydrogen bonds, and hydrates small or highly charged ions too weakly, so without outer waters a reaction that neutralises charge is often too favourable by many powers of ten.", "structures": "The learned potential OrbMol-v2, with a cheap continuum and corrections from DFT, searched the number of bound waters, the donors, the protons' places, the shape and the conformation. The lowest forms were then relaxed in B3LYP-D4 by PySCF, in C-PCM water with SMD's radii, with def2-SVP on H to F, def2-TZVP on heavier atoms (less the main groups' f functions), and diffuse functions on N, chalcogens and halogens. They were ranked by their free energy in ωB97M-V, the main method, less 8 kJ/mol for each bound water, which is our estimate of its gain from outer waters. The lowest was given outer waters, as were any close second and any likely form with one or two more bound waters, which may last only among outer ones. The lowest of those was then taken, by that method and the potential's vibrations, or by DFT's own where those were in doubt. It's used in every method. The model with no outer waters uses the form from which that cluster was begun, which needn't be its own lowest. Except under its clusters, a species is described below as it is with no outer waters.", "outer_waters": "The learned potential searched about 250 arrangements of the outer waters on that form, and B3LYP-D4 relaxed the whole of the likeliest cluster in which the solute keeps its protons and ligands. Its vibrations are from one-sided differences of DFT's forces, less the potential's estimate of their anharmonic error. A solute X has the chemical potential of X(H₂O)₁₂, less that of (H₂O)₁₂ at a twelfth of the liquid's concentration. One minimum so stands for the liquid's many arrangements. Bound waters may come off as it relaxes, which leaves more than 12 outer ones, and those further ones are subtracted at water's own chemical potential. The solute's conformation isn't searched again among the waters, so it may keep an inner hydrogen bond that they would really open. A free ligand, or an ion with only water's ligands, usually has the mean of two or three independent searches. Any CCSD(T) value with outer waters is ωB97M-V's, plus what CCSD(T) changes in the reaction without them, in which each proton is for this counted as H₃O⁺ less H₂O. There is none if a species has another form among the waters.", "free_energies": "All methods share the terms for nuclear motion: a rigid rotor with B3LYP-D4's unscaled harmonic vibrations, from differences of its forces, with Grimme's free-rotor entropy for modes under about 100 cm⁻¹. Small imaginary wavenumbers, which waters' nearly free turns often give, count as real. The terms include the spin's multiplicity and the symmetry number, which for a complex and its clusters is that of its donors on the nearest ideal polyhedron, halved if it's chiral and its ligand isn't. A linear complex has the whole molecule's, if that is larger. Other forms, conformers and orbital degeneracy aren't counted. Solutes are at 1 mol/L, and water is the pure liquid.", "stand_ins": "So it searched again, with a closed-shell element standing in for the centre, for the outer waters of [Ti(H₂O)₆]³⁺, and for the outer waters of [Ti(C₅H₇O₂)(H₂O)₄]²⁺. DFT relaxed both results with the real element, and the second was taken if it was clearly lower or a new form.", "energies": "Final energies are single points by PySCF, in the def2-TZVPD basis with density fitting, in SMD's continuum of water at 25 °C, with SMD18's radii for Br and I and at least 2 Å for each metal. Elements past Kr have def2's scalar-relativistic core potentials, and there is no other relativity, no spin–orbit coupling and no counterpoise correction. The second continuum is C-PCM, with 1.2 times the van der Waals radii (1.32 Å for H, and at least 2.4 Å for metals) and no surface tensions. The values in a vacuum are on the same structures. There most ions with two or more negative charges don't bind their last electrons, which only the basis holds in. Open shells are unrestricted. Several fillings of the centre's open shell were tried where its levels lie close.", "water": "With outer waters, a water molecule's chemical potential is the step from (H₂O)₁₂ to (H₂O)₁₃, by the means of about 16 searches of each. Without them, it's that of one molecule in the continuum, at 55.34 mol/L.", "properties": "Charges, spins and Wiberg's bond orders are of ωB97M-V's orbitals in SMD, in intrinsic atomic orbitals that are built on the free atoms' Hartree–Fock orbitals. The frontier levels are that calculation's too, where the lowest empty one is often a diffuse state, and the dipole is about the centre of mass.", "tests": "Of 464 species that were searched again with twice the starts, 13 came out over 14 kJ/mol lower with outer waters, which is 2.5 powers of ten in a constant, and 13 as much higher. The largest fall was 25 kJ/mol. Of 925 searches of outer waters on ions that had several, 1 ended over 25 kJ/mol above their middle one, or the lower of two. Such a stray is left out, but wouldn't be noticed in a complex with a ligand, which nearly always has only one. In 189 reactions with no outer waters, ωB97M-V/def2-QZVPPD was 2.9 kJ/mol from the main method on average (4.2% of their free energies' mean size). In 189 reactions with no outer waters, ωB97M-V by Psi4 was 0.9 kJ/mol from the main method on average (1.3% of their free energies' mean size).", "runs": "The runs below include those on rival forms, whose warnings needn't apply to the forms that are used."}, "results": [{"model": "with 12 outer waters", "equation": "[Ti(H₂O)₆]³⁺ + C₅H₇O₂⁻ ⇌ [Ti(C₅H₇O₂)(H₂O)₄]²⁺ + 2 H₂O", "known_error": "Against 553 binding constants that were measured, or follow from measured constants, ωB97M-V's values with 12 outer waters were 2.5 powers of ten off on average (50% of their mean size), with a mean error of +1.8. The other methods' average misses were: PBE0-D3(BJ) 3.3, r²SCAN-D4 2.9, CCSD(T) 2.5 (on 131). Between like-charged cases that differ only in the ion or the ligand, the 2741 changes were off by 67% of their measured mean size, and 92% of the 1754 of a power of ten or more had the right sign. Within one oxidation state, the 2708 changes were off by 67% of their measured mean size, and 92% of the 1736 of a power of ten or more had the right sign. The check of ωB97M-V, whose marks were 2 powers of ten, 50% and 85%, was missed. For the 172 with a ligand that we class, like this one, as binding by two donors, the mean error was +2.3, with a standard deviation of 1.8. For the 51 with this case's charges, the mean error was +0.3, with a standard deviation of 2.1. For the 27 with this ligand, the mean error was +2.8, with a standard deviation of 1.5. Too few have this ion to give an error for those.", "scatter": "Independent searches of one solute's outer waters scatter by about 6 kJ/mol, which here is a standard deviation of about 1.4 in the value.", "log₁₀ K of binding": {"ωB97M-V": 14.3, "PBE0-D3(BJ)": 15.8, "r²SCAN-D4": 17.0}, "agreement": "The 3 methods agree in sign, and span 2.7, or 19% of ωB97M-V's value. They share the structures and the model of the water, whose errors aren't in that spread."}, {"model": "with no outer waters", "equation": "[Ti(H₂O)₆]³⁺ + C₅H₇O₂⁻ ⇌ [Ti(C₅H₇O₂)(H₂O)₄]²⁺ + 2 H₂O", "known_error": "Against 553 binding constants that were measured, or follow from measured constants, ωB97M-V's values with no outer waters were 9.3 powers of ten off on average (185% of their mean size), with a mean error of +9.3. The other methods' average misses were: PBE0-D3(BJ) 10.0, r²SCAN-D4 10.1, LC-ωPBE-D3(BJ) 10.4, CCSD(T) 9.1 (on 188). Between like-charged cases that differ only in the ion or the ligand, the 2741 changes were off by 121% of their measured mean size, and 93% of the 1754 of a power of ten or more had the right sign. Within one oxidation state, the 2708 changes were off by 120% of their measured mean size, and 93% of the 1736 of a power of ten or more had the right sign. The check of ωB97M-V, whose marks were 2 powers of ten, 50% and 85%, was missed. For the 172 with a ligand that we class, like this one, as binding by two donors, the mean error was +9.8, with a standard deviation of 4.6. For the 51 with this case's charges, the mean error was +10.5, with a standard deviation of 5.4. For the 27 with this ligand, the mean error was +10.1, with a standard deviation of 3.0. Too few have this ion to give an error for those.", "log₁₀ K of binding": {"ωB97M-V": 25.3, "PBE0-D3(BJ)": 26.5, "r²SCAN-D4": 28.2, "LC-ωPBE-D3(BJ)": 25.8}, "agreement": "The 4 methods agree in sign, and span 2.9, or 11% of ωB97M-V's value. They share the structures and the model of the water, whose errors aren't in that spread.", "in_another_continuum": {"ωB97M-V in C-PCM": 33.6}}], "free_energy's_parts_kJ_per_mol": {"ωB97M-V energy in a vacuum": -1395.8, "ωB97M-V SMD solvation": 1257.0, "B3LYP-D4 nuclear motion, with spin and symmetry": -5.5, "total with no outer waters": -144.3, "ωB97M-V change to the model with outer waters": 62.9, "total with 12 outer waters": -81.4}, "species": [{"species": "[Ti(H₂O)₆]³⁺", "spin": "doublet", "spins_tried": ["doublet"], "ωB97M-V_⟨S²⟩": 0.751, "coordination_number": 6, "shape": "octahedral", "bonds_to_the_centre": [{"donor": "H₂O", "B3LYP-D4_lengths_Å": [2.049, 2.05, 2.05, 2.051, 2.058, 2.061], "ωB97M-V_bond_orders": [0.42, 0.42, 0.42, 0.42, 0.42, 0.42]}], "ωB97M-V_charges_e": {"Ti": 1.53, "H₂O, on average": 0.25}, "ωB97M-V_spin_on_the_centre": 0.99, "most_positive_proton": {"on": "O", "ωB97M-V_charge_e": 0.458, "B3LYP-D4_bond_length_Å": 0.973}, "ωB97M-V_levels_eV": {"highest filled": -10.042, "lowest empty": -0.329}, "ωB97M-V_dipole_D": 1.3, "ωB97M-V_SMD_solvation_energy_kJ_per_mol": -1933.4, "B3LYP-D4_zero_point_energy_kJ_per_mol": 383.9, "symmetry_number": 24, "searched": {"relaxations by the learned potential": 396, "constitutions ranked by DFT": 10, "forms that DFT began to relax": 12}, "other_forms": [{"form": "[Ti(H₂O)₇]³⁺", "spin": "doublet", "shape": "capped trigonal prismatic", "donors": {"H₂O": 7}, "free_energy_above_it_with_no_outer_waters_kJ_per_mol": {"ωB97M-V": 19.2, "PBE0-D3(BJ)": 24.2, "r²SCAN-D4": 16.5, "LC-ωPBE-D3(BJ)": 26.6}}], "forms_compared_with_outer_waters": {"about": "Each is from its own search, and as DFT left it. Their free energies are by ωB97M-V and the learned potential's vibrations, and are unsure by about 10 kJ/mol. ", "forms": [{"form": "[Ti(H₂O)₆]³⁺", "spin": "doublet", "shape": "octahedral", "donors": {"H₂O": 6}, "free_energy_kJ_per_mol": 0}, {"form": "[Ti(H₂O)₇]³⁺", "spin": "doublet", "shape": "capped trigonal prismatic", "donors": {"H₂O": 7}, "free_energy_kJ_per_mol": 13}]}, "its_clusters_with_outer_waters": [{"hydrogen_bonds_given_to_the_outer_waters": 11, "hydrogen_bonds_taken_from_them": 0, "ωB97M-V_charge_on_them_e": 0.97, "B3LYP-D4_bonds_to_the_centre_Å": {"H₂O": [2.027, 2.053, 2.065, 2.067, 2.072, 2.082]}, "ωB97M-V_chemical_potential_less_that_with_no_outer_waters_kJ_per_mol": -77.7}, {"hydrogen_bonds_given_to_the_outer_waters": 12, "hydrogen_bonds_taken_from_them": 2, "ωB97M-V_charge_on_them_e": 0.96, "B3LYP-D4_bonds_to_the_centre_Å": {"H₂O": [2.046, 2.059, 2.069, 2.07, 2.08, 2.103]}, "ωB97M-V_chemical_potential_less_that_with_no_outer_waters_kJ_per_mol": -73.4}]}, {"species": "C₅H₇O₂⁻", "spin": "singlet", "ωB97M-V_most_negative_donor's_charge_e": -0.73, "ωB97M-V_levels_eV": {"highest filled": -7.917, "lowest empty": 1.159}, "ωB97M-V_dipole_D": 3.38, "ωB97M-V_SMD_solvation_energy_kJ_per_mol": -252.1, "B3LYP-D4_zero_point_energy_kJ_per_mol": 285.4, "symmetry_number": 1, "searched": {"relaxations by the learned potential": 176, "constitutions ranked by DFT": 1, "forms that DFT began to relax": 3}, "its_clusters_with_outer_waters": [{"hydrogen_bonds_given_to_the_outer_waters": 0, "hydrogen_bonds_taken_from_them": 6, "ωB97M-V_charge_on_them_e": -0.41, "ωB97M-V_chemical_potential_less_that_with_no_outer_waters_kJ_per_mol": -14.3}, {"hydrogen_bonds_given_to_the_outer_waters": 0, "hydrogen_bonds_taken_from_them": 5, "ωB97M-V_charge_on_them_e": -0.37, "ωB97M-V_chemical_potential_less_that_with_no_outer_waters_kJ_per_mol": -11.1}, {"hydrogen_bonds_given_to_the_outer_waters": 0, "hydrogen_bonds_taken_from_them": 5, "ωB97M-V_charge_on_them_e": -0.37, "ωB97M-V_chemical_potential_less_that_with_no_outer_waters_kJ_per_mol": -7.1}]}, {"species": "[Ti(C₅H₇O₂)(H₂O)₄]²⁺", "spin": "doublet", "spins_tried": ["doublet"], "ωB97M-V_⟨S²⟩": 0.753, "coordination_number": 6, "shape": "octahedral", "opposite_each_other": ["H₂O and H₂O", "H₂O and carbonyl O of C₅H₇O₂", "H₂O and carbonyl O of C₅H₇O₂"], "bonds_to_the_centre": [{"donor": "carbonyl O of C₅H₇O₂", "B3LYP-D4_lengths_Å": [1.941, 1.952], "ωB97M-V_bond_orders": [0.6, 0.58]}, {"donor": "H₂O", "B3LYP-D4_lengths_Å": [2.085, 2.085, 2.117, 2.126], "ωB97M-V_bond_orders": [0.38, 0.38, 0.34, 0.33]}], "ωB97M-V_charges_e": {"Ti": 1.44, "C₅H₇O₂": -0.27, "H₂O, on average": 0.21}, "ωB97M-V_spin_on_the_centre": 0.97, "most_positive_proton": {"on": "O", "ωB97M-V_charge_e": 0.447, "B3LYP-D4_bond_length_Å": 0.972}, "ωB97M-V_levels_eV": {"highest filled": -9.017, "lowest empty": -0.131}, "ωB97M-V_dipole_D": 14.12, "ωB97M-V_SMD_solvation_energy_kJ_per_mol": -866.9, "B3LYP-D4_zero_point_energy_kJ_per_mol": 550.9, "symmetry_number": 2, "searched": {"relaxations by the learned potential": 220, "constitutions ranked by DFT": 21, "forms that DFT began to relax": 9}, "B3LYP-D4_harmonic_wavenumbers_cm⁻¹": "25i 52 62 94 98 100 111 124 147 155 166 171 183 188 201 216 228 235 246 253 259 263 291 310 356 380 422 428 428 476 543 559 566 579 598 615 673 675 825 963 969 1023 1027 1036 1049 1199 1315 1320 1358 1360 1418 1419 1428 1434 1557 1564 1574 1579 1580 1587 3036 3036 3110 3111 3164 3164 3234 3731 3734 3736 3739 3810 3812 3816 3817", "B3LYP-D4_atoms_Å": "Ti 0.000 0.000 0.000; C 3.001 -2.429 -1.875; C 2.321 -1.149 -1.506; O 1.252 -1.258 -0.786; C 2.814 0.096 -1.917; C 2.192 1.307 -1.578; C 2.733 2.624 -2.036; O 1.123 1.349 -0.855; H 2.295 -3.069 -2.429; H 3.897 -2.256 -2.484; H 3.277 -2.971 -0.956; H 3.716 0.125 -2.525; H 1.961 3.149 -2.623; H 2.954 3.252 -1.157; H 3.640 2.507 -2.643; O -1.251 1.518 0.806; O -1.148 -1.555 0.864; O 0.978 0.080 1.840; O -1.386 -0.075 -1.555; H -1.861 2.017 0.237; H -0.926 2.135 1.483; H -1.146 -1.739 1.818; H -2.020 -1.812 0.522; H 1.054 -0.683 2.438; H 1.004 0.882 2.388; H -1.922 0.691 -1.823; H -1.894 -0.875 -1.774", "its_clusters_with_outer_waters": [{"hydrogen_bonds_given_to_the_outer_waters": 8, "hydrogen_bonds_taken_from_them": 2, "ωB97M-V_charge_on_them_e": 0.59, "B3LYP-D4_bonds_to_the_centre_Å": {"carbonyl O of C₅H₇O₂": [1.991, 2.0], "H₂O": [2.038, 2.087, 2.09, 2.098]}, "ωB97M-V_chemical_potential_less_that_with_no_outer_waters_kJ_per_mol": -41.5}], "the_first_cluster's_B3LYP-D4_atoms_Å": "Ti 0.000 0.000 0.000; C 2.385 -3.208 -1.721; C 2.040 -1.797 -1.355; O 0.943 -1.620 -0.698; C 2.878 -0.734 -1.724; C 2.617 0.606 -1.410; C 3.565 1.691 -1.819; O 1.568 0.971 -0.749; H 1.619 -3.600 -2.410; H 3.370 -3.277 -2.199; H 2.364 -3.839 -0.818; H 3.784 -0.965 -2.281; H 3.012 2.487 -2.342; H 4.007 2.143 -0.916; H 4.368 1.310 -2.461; O -0.926 1.789 0.555; O -1.504 -1.096 0.832; O 0.868 -0.113 1.895; O -1.165 0.104 -1.742; H -1.728 2.037 0.029; H -1.112 2.005 1.509; H -1.450 -1.337 1.801; H -2.390 -1.350 0.451; H 0.410 -0.686 2.551; H 1.114 0.745 2.361; H -1.886 0.782 -1.729; H -1.567 -0.745 -2.069; O 1.397 2.204 3.036; H 0.451 2.406 3.213; H 1.609 2.731 2.228; O -2.880 -4.275 0.961; H -2.100 -4.191 0.359; H -3.278 -5.134 0.750; O -1.373 2.397 3.133; H -1.860 3.217 3.305; H -1.787 1.708 3.707; O -1.917 -4.101 3.548; H -1.254 -4.797 3.674; H -2.256 -4.230 2.628; O 1.875 3.461 0.616; H 1.124 4.046 0.438; H 1.701 2.662 0.075; O -5.004 0.554 0.014; H -4.653 -0.367 0.021; H -5.118 0.788 0.948; O -2.273 -2.239 -2.460; H -2.398 -2.511 -3.381; H -1.730 -2.940 -2.023; O -2.412 0.379 4.697; H -2.231 0.492 5.645; H -3.375 0.274 4.637; O -3.815 -1.927 -0.200; H -3.737 -2.808 0.232; H -3.480 -2.063 -1.114; O -0.962 -1.568 3.357; H -1.502 -0.972 3.923; H -1.257 -2.498 3.533; O -0.806 -3.824 -0.790; H -0.162 -3.102 -0.615; H -0.275 -4.575 -1.097; O -3.010 1.970 -1.127; H -3.347 2.726 -1.630; H -3.797 1.511 -0.724"}], "run_times": ["a search by a learned potential (OrbMol-v2, with a cheap continuum), with single points by B3LYP-D4 in C-PCM water in PySCF, 4 runs (3 to 22 atoms): 18 to 247 s each on 8 vCPUs (AMD EPYC).", "relaxation of the likeliest forms by B3LYP-D4 in C-PCM water, in PySCF, 2 runs (22 atoms): 957 to 1,148 s each on 8 vCPUs (AMD EPYC, Intel Xeon).", "a search by a learned potential (OrbMol-v2, with a cheap continuum), with single points and forces by B3LYP-D4 in C-PCM water in PySCF (22 atoms): 231 s on 8 vCPUs (AMD EPYC).", "relaxation of the likeliest forms by B3LYP-D4 in C-PCM water, in PySCF, 2 runs (3 to 14 atoms): 17 to 129 s each on 4 vCPUs (AMD EPYC).", "vibrations by B3LYP-D4 in C-PCM water, in PySCF, 2 runs (3 to 14 atoms): 5 to 218 s each on 4 vCPUs (AMD EPYC).", "def2-TZVPD single points in PySCF, in four functionals in SMD water, and in ωB97M-V also in C-PCM and a vacuum, 11 runs (3 to 27 atoms): 11 to 2,214 s each on 4 vCPUs (AMD EPYC, Intel Xeon).", "vibrations by B3LYP-D4 in C-PCM water, in PySCF, 4 runs (19 to 27 atoms): 413 to 2,507 s each on 16 vCPUs (AMD EPYC, Intel Xeon).", "a search of outer waters by a learned potential (OrbMol-v2, with a cheap continuum), 8 runs (50 to 63 atoms): 949 to 1,541 s each on 32 vCPUs (AMD EPYC).", "relaxation with outer waters by B3LYP-D4 in C-PCM water, in PySCF, 11 runs (50 to 58 atoms): 524 to 2,531 s each on 16 vCPUs (AMD EPYC, Intel Xeon).", "a search of outer waters by a learned potential (OrbMol-v2, with a cheap continuum), with a closed-shell stand-in for the centre, 5 runs (55 to 63 atoms): 1,305 to 1,801 s each on 32 vCPUs (AMD EPYC, Intel Xeon).", "def2-TZVPD single points in PySCF, in three functionals in SMD water, 5 runs (50 to 55 atoms): 1,127 to 2,302 s each on 16 vCPUs (AMD EPYC, Intel Xeon).", "def2-TZVPD single points in PySCF, in three functionals in SMD water, 3 runs (58 to 63 atoms): 938 to 2,269 s each on 32 vCPUs (AMD EPYC, Intel Xeon).", "vibrations with outer waters by B3LYP-D4 in C-PCM water, in PySCF, 17 runs (50 to 63 atoms): 952 to 3,712 s each on 32 vCPUs (AMD EPYC, Intel Xeon).", "a search by a learned potential (OrbMol-v2, with a cheap continuum), with single points and forces by B3LYP-D4 in C-PCM water in PySCF (30 atoms): 996 s on 16 vCPUs (Intel Xeon).", "relaxation of the likeliest forms by B3LYP-D4 in C-PCM water, in PySCF, 2 runs (27 to 30 atoms): 724 to 2,998 s each on 16 vCPUs (Intel Xeon).", "relaxation with outer waters by B3LYP-D4 in C-PCM water, in PySCF, 2 runs (63 atoms): 1,454 to 1,578 s each on 32 vCPUs (AMD EPYC)."]}